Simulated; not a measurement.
{"formula": "PbTi2O5", "space_group": "Pmmn", "property": "surface energy and band edges", "of": {"face": "(0 1 1)", "termination": "O, with Pb at 0.31 Å beneath it as cut"}, "method": {"name": "r²SCAN on a slab, with HSE06 for the band edges that are marked so", "program": "dft", "known_error": "In our tests on ten faces, ionisation energies were on average 0.4 eV off in HSE06 and 0.8 in r²SCAN, and up to 1.1 and 1.7 too low (MgO), and seven faces' affinities 0.3 and 0.4 eV off on average, and up to 0.9 and 1.2; the surface energy is untested."}, "notes": ["The band edges are the crystal's own, and leave out the face's states in the gap.", "The cut breaks 16.9 Pb–O (2.57 to 2.76 Å) and 4.2 Ti–O (2.02 Å) bonds per nm², for the two new faces together.", "The slab is bare and stoichiometric. A learned potential (PET-OMat) chose its cut and starting positions, from which r²SCAN relaxed it, with its middle held. A reconstruction may have been missed.", "The remaining notes are on the crystal's structure and ground state.", "The gap in r²SCAN is typically 20 to 30% too narrow, by our tests."], "structure": {"origin_choice": 2, "cell": {"a": 3.744, "b": 11.586, "c": 5.071}, "sites": [["Pb", "2a", 0.25, 0.25, 0.1214], ["Ti", "4e", 0.25, 0.5954, 0.3965], ["O", "2b", 0.25, 0.75, 0.5317], ["O", "4e", 0.25, 0.0744, 0.4881], ["O", "4e", 0.25, 0.6158, 0.0637]], "relaxed_in": "r²SCAN", "starting_structure": "a calculated one, made by putting other elements into a structure from the Materials Project or the Crystallography Open Database and relaxing it with the learned potential PET-OMat", "slab": {"atoms": 80, "thickness_A": 23.2, "surface_cell": {"a": 3.74, "b": 12.65, "gamma": 90.0}}}, "values": {"surface_energy_J_per_m2": 0.83, "ionisation_energy_eV": 5.96, "electron_affinity_eV": 3.21, "ionisation_energy_hse06_eV": 6.38, "electron_affinity_hse06_eV": 2.62, "gap_at_face_eV": 1.99, "filled_surface_states_above_valence_top_eV": 0.46, "empty_surface_states_below_conduction_bottom_eV": 0.3, "tensile_surface_stress_averaged_over_directions_N_per_m": 2.3, "outer_atoms_move_out_from_slab_middle_A": {"O": -0.07}}, "ground_state": {"method": "r²SCAN", "program": "dft", "energy_above_hull_meV_per_atom": 39, "magnetic_order": "none"}, "notes_on_the_results": {"notes": ["The values leave out spin–orbit coupling, which takes the crystal's gap from 2.74 to 2.72 eV, and can move both band edges."]}, "run_times": {"this_property": ["The learned potential PET-OMat, first guess at the structure, which DFT may not use (16 atoms): 14 s on 4 vCPUs (Intel Xeon).", "The learned potential PET-OMat, screening and relaxations of candidate slabs, 3 runs (at most 128 atoms): from 37 s (1 face) to 9.7 min (12 faces) on 16 vCPUs (AMD EPYC), summing to 13 min.", "r²SCAN relaxation in a fixed cell (48 atoms, 10 k-points, cell with vacuum, 8 steps): 2.0 min on 4 vCPUs (Intel Xeon Platinum 8488C).", "r²SCAN relaxation in a fixed cell, 5 runs (cell with vacuum): from 9 s (16 atoms, 20 k-points, 5 steps) to 57 s (80 atoms, 10 k-points, 10 steps) on 16 vCPUs (AMD EPYC), summing to 2.2 min.", "r²SCAN single point, 8 runs: from 8 s (16 atoms, 60 k-points) to 43 s (48 atoms, 8 k-points, cell with vacuum) on 4 vCPUs, summing to 2.8 min.", "r²SCAN single point, 4 runs (cell with vacuum): from 17 s (32 atoms, 24 k-points) to 37 s (80 atoms, 12 k-points) on 16 vCPUs (AMD EPYC), summing to 92 s.", "r²SCAN single point with band energies, 3 runs (cell with vacuum): from 22 s (32 atoms, 24 k-points, bands at 33 k-points) to 77 s (80 atoms, 12 k-points, bands at 21 k-points) on 16 vCPUs (AMD EPYC), summing to 2.5 min.", "r²SCAN single point with band energies, 2 runs (16 atoms, bands at 1 k-point): 7 s (32 k-points) and 12 s (36 k-points) on 4 vCPUs (AMD EPYC).", "HSE06 single point with band energies (16 atoms, 36 k-points, bands at 3 k-points): 21 s on 16 vCPUs (AMD EPYC).", "HSE06 single point, 3 runs (cell with vacuum): from 16 s (16 atoms, 12 k-points) to 81 s (48 atoms, 8 k-points) on 16 vCPUs (AMD EPYC), summing to 2.4 min.", "Together these used 6.2 vCPU-hours.", "These runs were for 3 cuts of its faces together."]}}